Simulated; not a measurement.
{"series": "NH2N* → NH2* + N*, on the clean faces of conductors", "what_changes": "the face", "about": "These values are gathered from the members' own records, and the series may have further members that aren't given here. A pair of members is compared in the methods that have both. The methods disagree on it if two put it in opposite orders, each by more than any stated margin, and it's otherwise too close to tell if one is within that margin. Signs are counted likewise. A percentage is null where the mean size is within the margin. Agreement between methods doesn't show that they're right.", "quantities": [{"quantity": "the reaction's energy, in eV", "methods_and_checks": ["Plane-wave PAW DFT. rev-vdW-DF2 made the structures and vibrations, from starts that learned potentials proposed, and r²SCAN+rVV10, optB88-vdW and RPBE are single points on those structures. optB88-vdW is close kin to rev-vdW-DF2, so their agreement shows little, and RPBE has no dispersion, so it binds large fragments too weakly. A star marks what is adsorbed. Each fragment is alone in its cell on a clean face, where a film that grows is crowded and rough. Energies are electronic, with no zero-point energy unless they say so. Against 9 binding energies of H, O and small molecules on Ru, Rh and Ir, derived from measurements, the mean absolute error was 0.33 eV (29% of the mean size) in rev-vdW-DF2, 0.49 (43%) in r²SCAN+rVV10, 0.33 (29%) in optB88-vdW and 0.29 (25%) in RPBE. In rev-vdW-DF2, all of them were too strong. RPBE's error is mostly that of NH₃ and two alkanes, which it binds too weakly or not at all. In rev-vdW-DF2, 7 differences between them of over 0.2 eV (0.61 on average) were 25% off, and 100% had the right sign. So rev-vdW-DF2 missed our pass mark (0.2 eV and 25%, with differences under 50% off and 85% right in sign). Trends between faces are barely tested. No measured case had a halogen, a precursor or a large ligand, or was on Mo or a compound."], "members": [{"member": "Cu(111)", "rev-vdW-DF2": 0.03, "r²SCAN+rVV10": -0.23, "optB88-vdW": 0.0, "RPBE": 0.19}, {"member": "HfN(100)", "rev-vdW-DF2": -0.97, "r²SCAN+rVV10": -1.27, "optB88-vdW": -1.15, "RPBE": -1.06}, {"member": "Ir(100)", "rev-vdW-DF2": -1.18, "r²SCAN+rVV10": -1.31, "optB88-vdW": -1.15, "RPBE": -1.01}, {"member": "Ir(111)", "rev-vdW-DF2": -1.06, "r²SCAN+rVV10": -1.24, "optB88-vdW": -1.02, "RPBE": -0.88}, {"member": "Ir(211)", "rev-vdW-DF2": -1.56, "r²SCAN+rVV10": -1.74, "optB88-vdW": -1.58, "RPBE": -1.53}, {"member": "Mo(110)", "rev-vdW-DF2": -1.86, "r²SCAN+rVV10": -1.99, "optB88-vdW": -1.92, "RPBE": -1.86}, {"member": "Mo(111)", "rev-vdW-DF2": -2.02, "r²SCAN+rVV10": -2.18, "optB88-vdW": -2.08, "RPBE": -2.08}, {"member": "Mo(321)", "rev-vdW-DF2": -2.34, "r²SCAN+rVV10": -2.53, "optB88-vdW": -2.4, "RPBE": -2.43}, {"member": "Ni(111)", "rev-vdW-DF2": -0.82, "r²SCAN+rVV10": -0.97, "optB88-vdW": -0.85, "RPBE": -0.68}, {"member": "Pt(111)", "rev-vdW-DF2": -0.54, "r²SCAN+rVV10": -0.73, "optB88-vdW": -0.5, "RPBE": -0.38}, {"member": "Rh(100)", "rev-vdW-DF2": -1.43, "r²SCAN+rVV10": -1.56, "optB88-vdW": -1.43, "RPBE": -1.33}, {"member": "Rh(111)", "rev-vdW-DF2": -1.07, "r²SCAN+rVV10": -1.26, "optB88-vdW": -1.05, "RPBE": -0.89}, {"member": "Rh(211)", "rev-vdW-DF2": -1.66, "r²SCAN+rVV10": -1.87, "optB88-vdW": -1.65, "RPBE": -1.57}, {"member": "Ru(0001)", "rev-vdW-DF2": -1.59, "r²SCAN+rVV10": -1.7, "optB88-vdW": -1.62, "RPBE": -1.56}, {"member": "Ru(10-11)", "rev-vdW-DF2": -1.78, "r²SCAN+rVV10": -1.92, "optB88-vdW": -1.77, "RPBE": -1.68}, {"member": "Ru(10-15)", "rev-vdW-DF2": -2.01, "r²SCAN+rVV10": -2.15, "optB88-vdW": -2.07, "RPBE": -2.25}, {"member": "TiN(100)", "rev-vdW-DF2": -0.37, "r²SCAN+rVV10": -0.41, "optB88-vdW": -0.34, "RPBE": -0.36}, {"member": "W(110)", "rev-vdW-DF2": -1.97, "r²SCAN+rVV10": -2.12, "optB88-vdW": -2.02, "RPBE": -1.95}, {"member": "β-Mo₂N(001)", "rev-vdW-DF2": -1.78, "r²SCAN+rVV10": -1.84, "optB88-vdW": -1.83, "RPBE": -1.75}, {"member": "ε-TaN(10-11)", "rev-vdW-DF2": -2.18, "r²SCAN+rVV10": -2.32, "optB88-vdW": -2.29, "RPBE": -2.16}], "agreement": {"margin": 0.05, "all methods but RPBE": {"on_each_member's_sign": {"agree": 19, "disagree": 0, "too_close_to_tell": 1}, "on_each_pair's_order": {"agree": 177, "disagree": 3, "too_close_to_tell": 10}}, "all methods": {"on_each_member's_sign": {"agree": 19, "disagree": 1}, "on_each_pair's_order": {"agree": 174, "disagree": 4, "too_close_to_tell": 12}}, "r²SCAN+rVV10 against rev-vdW-DF2": {"on_each_member's_sign": {"agree": 19, "disagree": 0, "too_close_to_tell": 1}, "on_each_pair's_order": {"agree": 178, "disagree": 0, "too_close_to_tell": 12}, "mean_difference": -0.159, "mean_absolute_difference_as_percent_of_the_mean_size": 11.3, "mean_absolute_difference_in_changes_between_members_as_percent_of_their_mean_size": 8.8}, "optB88-vdW against rev-vdW-DF2": {"on_each_member's_sign": {"agree": 19, "disagree": 0, "too_close_to_tell": 1}, "on_each_pair's_order": {"agree": 180, "disagree": 2, "too_close_to_tell": 8}, "mean_difference": -0.028, "mean_absolute_difference_as_percent_of_the_mean_size": 3.3, "mean_absolute_difference_in_changes_between_members_as_percent_of_their_mean_size": 8.2}, "RPBE against rev-vdW-DF2": {"on_each_member's_sign": {"agree": 19, "disagree": 0, "too_close_to_tell": 1}, "on_each_pair's_order": {"agree": 177, "disagree": 3, "too_close_to_tell": 10}, "mean_difference": 0.047, "mean_absolute_difference_as_percent_of_the_mean_size": 6.7, "mean_absolute_difference_in_changes_between_members_as_percent_of_their_mean_size": 16.7}}}, {"quantity": "the barrier, as the rise from the reactants to the highest of them, the top and the products, in eV", "methods_and_checks": ["Plane-wave PAW DFT. rev-vdW-DF2 made the structures and vibrations, from starts that learned potentials proposed, and r²SCAN+rVV10, optB88-vdW and RPBE are single points on those structures. optB88-vdW is close kin to rev-vdW-DF2, so their agreement shows little, and RPBE has no dispersion, so it binds large fragments too weakly. A star marks what is adsorbed. Each fragment is alone in its cell on a clean face, where a film that grows is crowded and rough. Energies are electronic, with no zero-point energy unless they say so. Against 15 barriers of small molecules on Ru, Rh, Ir and NiAl, derived from measurements (three are those of functionals that match molecular beams, one of them RPBE), the mean absolute error was 0.41 eV (46% of the mean size) in rev-vdW-DF2, 0.50 (55%) in r²SCAN+rVV10, 0.35 (39%) in optB88-vdW and 0.16 (18%) in RPBE. On average rev-vdW-DF2 put the 7 from the gas 0.56 eV (77%) too low, the 5 splittings on the surface 0.29 eV (31%) too low and the 3 recombinations 0.28 eV (22%) too high. In rev-vdW-DF2, 29 differences between them of over 0.2 eV (0.87 on average) were 58% off, and 86% had the right sign. So rev-vdW-DF2 missed our pass mark (0.2 eV and 25%, with differences under 50% off and 85% right in sign). RPBE met it. Trends between faces are barely tested. No measured case had a halogen, a precursor or a large ligand, or was on Mo or a silicide."], "members": [{"member": "Cu(111)", "rev-vdW-DF2": 1.28, "r²SCAN+rVV10": 1.27, "optB88-vdW": 1.23, "RPBE": 1.38}, {"member": "HfN(100)", "rev-vdW-DF2": 0.76, "r²SCAN+rVV10": 0.79, "optB88-vdW": 0.7, "RPBE": 0.79}, {"member": "Ir(100)", "rev-vdW-DF2": 0.56, "r²SCAN+rVV10": 0.6, "optB88-vdW": 0.53, "RPBE": 0.66}, {"member": "Ir(111)", "rev-vdW-DF2": 0.6, "r²SCAN+rVV10": 0.62, "optB88-vdW": 0.57, "RPBE": 0.66}, {"member": "Ir(211)", "rev-vdW-DF2": 0.59, "r²SCAN+rVV10": 0.62, "optB88-vdW": 0.57, "RPBE": 0.7}, {"member": "Mo(110)", "rev-vdW-DF2": 0.56, "r²SCAN+rVV10": 0.61, "optB88-vdW": 0.53, "RPBE": 0.52}, {"member": "Mo(111)", "note": "The minimum just after the top lies 0.23 eV below the products apart, so the way back from there is that much higher.", "rev-vdW-DF2": 0.29, "r²SCAN+rVV10": 0.34, "optB88-vdW": 0.25, "RPBE": 0.24}, {"member": "Mo(321)", "rev-vdW-DF2": 0.49, "r²SCAN+rVV10": 0.56, "optB88-vdW": 0.46, "RPBE": 0.62}, {"member": "Ni(111)", "rev-vdW-DF2": 0.85, "r²SCAN+rVV10": 0.84, "optB88-vdW": 0.82, "RPBE": 0.96}, {"member": "Pt(111)", "rev-vdW-DF2": 1.07, "r²SCAN+rVV10": 1.13, "optB88-vdW": 1.03, "RPBE": 1.07}, {"member": "Rh(100)", "rev-vdW-DF2": 0.65, "r²SCAN+rVV10": 0.7, "optB88-vdW": 0.59, "RPBE": 0.65}, {"member": "Rh(111)", "rev-vdW-DF2": 0.81, "r²SCAN+rVV10": 0.82, "optB88-vdW": 0.77, "RPBE": 0.87}, {"member": "Rh(211)", "rev-vdW-DF2": 0.39, "r²SCAN+rVV10": 0.39, "optB88-vdW": 0.39, "RPBE": 0.61}, {"member": "Ru(0001)", "rev-vdW-DF2": 0.51, "r²SCAN+rVV10": 0.57, "optB88-vdW": 0.47, "RPBE": 0.48}, {"member": "Ru(10-11)", "rev-vdW-DF2": 0.54, "r²SCAN+rVV10": 0.57, "optB88-vdW": 0.5, "RPBE": 0.59}, {"member": "Ru(10-15)", "rev-vdW-DF2": 0.25, "r²SCAN+rVV10": 0.28, "optB88-vdW": 0.22, "RPBE": 0.23}, {"member": "TiN(100)", "rev-vdW-DF2": 1.0, "r²SCAN+rVV10": 1.24, "optB88-vdW": 1.1, "RPBE": 1.18}, {"member": "W(110)", "rev-vdW-DF2": 0.45, "r²SCAN+rVV10": 0.47, "optB88-vdW": 0.41, "RPBE": 0.4}, {"member": "β-Mo₂N(001)", "rev-vdW-DF2": 0.22, "r²SCAN+rVV10": 0.27, "optB88-vdW": 0.21, "RPBE": 0.21}, {"member": "ε-TaN(10-11)", "rev-vdW-DF2": 0.4, "r²SCAN+rVV10": 0.49, "optB88-vdW": 0.36, "RPBE": 0.39}], "agreement": {"margin": 0.05, "all methods but RPBE": {"on_each_member's_sign": {"agree": 20, "disagree": 0}, "on_each_pair's_order": {"agree": 156, "disagree": 1, "too_close_to_tell": 33}}, "all methods": {"on_each_member's_sign": {"agree": 20, "disagree": 0}, "on_each_pair's_order": {"agree": 146, "disagree": 6, "too_close_to_tell": 38}}, "r²SCAN+rVV10 against rev-vdW-DF2": {"on_each_member's_sign": {"agree": 20, "disagree": 0}, "on_each_pair's_order": {"agree": 159, "disagree": 1, "too_close_to_tell": 30}, "mean_difference": 0.0455, "mean_absolute_difference_as_percent_of_the_mean_size": 7.7, "mean_absolute_difference_in_changes_between_members_as_percent_of_their_mean_size": 15.4}, "optB88-vdW against rev-vdW-DF2": {"on_each_member's_sign": {"agree": 20, "disagree": 0}, "on_each_pair's_order": {"agree": 164, "disagree": 1, "too_close_to_tell": 25}, "mean_difference": -0.028, "mean_absolute_difference_as_percent_of_the_mean_size": 6.2, "mean_absolute_difference_in_changes_between_members_as_percent_of_their_mean_size": 8.8}, "RPBE against rev-vdW-DF2": {"on_each_member's_sign": {"agree": 20, "disagree": 0}, "on_each_pair's_order": {"agree": 152, "disagree": 5, "too_close_to_tell": 33}, "mean_difference": 0.047, "mean_absolute_difference_as_percent_of_the_mean_size": 11.1, "mean_absolute_difference_in_changes_between_members_as_percent_of_their_mean_size": 28.6}}}]}